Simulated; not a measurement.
{"formula": "TaZn8", "space_group": "I4/mmm", "property": "plasma frequency and Fermi velocity", "method": {"name": "r²SCAN", "program": "The DFT code and BoltzTraP2 26.3.1", "known_error": "In our tests on 28 metals, its plasma frequencies missed the measured ones by 13% in the median and were mostly too high, most of all in the magnets Fe and FeSn, at 1.7 and 2.6 times the measured."}, "notes": ["BoltzTraP2 interpolated the bands from 357 irreducible k-points. The sums over the Fermi surface are at 300 K, without spin–orbit coupling. The plasma frequency is Drude's, unscreened. All electrons are taken to have one mean free path λ, which isn't calculated. Correlations that make electrons heavier are left out."], "structure": {"cell": {"a": 8.197, "c": 3.861}, "sites": [["Ta", "2a", 0, 0, 0], ["Zn", "8h", 0.3266, 0.3266, 0], ["Zn", "8i", 0.3383, 0, 0]], "relaxed_in": "r²SCAN", "starting_structure": "a calculated one from the Alexandria database"}, "values": {"plasma_frequency_eV": 4.7, "rms_fermi_velocity_1e5_m_per_s": 5.53, "resistivity_times_mean_free_path_1e-16_ohm_m2": 13.5, "lowest_plasma_frequency_eV": 4.63, "highest_plasma_frequency_eV": 4.85, "resistivity_times_mean_free_path_along_best_axis_1e-16_ohm_m2": 13.3, "resistivity_times_mean_free_path_along_worst_axis_1e-16_ohm_m2": 14.1}, "ground_state": {"method": "r²SCAN", "program": "dft", "energy_above_hull_meV_per_atom": 89, "magnetic_order": "none"}, "notes_on_the_results": {"notes": ["The plasma frequency is 4.63 eV in the ab plane and 4.85 along c, with a root mean square of 4.70. On their own k-mesh, these sums have 0.40 states per eV and atom at the Fermi level.", "The resistivity times λ is 13.3 × 10⁻¹⁶ Ω m² in the ab plane and 14.1 along c, with a harmonic mean of 13.5."]}, "run_times": {"this_property": ["r²SCAN single point with band energies, 2 runs (9 atoms, 320 k-points): 14 s (bands at 78 k-points) and 20 s (bands at 159 k-points) on 4 vCPUs (Intel Xeon).", "r²SCAN single point with band energies, 3 runs (9 atoms, 320 k-points): from 11 s to 26 s (both of those: bands at 320 k-points) on 16 vCPUs (AMD EPYC), summing to 48 s.", "BoltzTraP2, band interpolation and Boltzmann transport, 3 runs (9 atoms, 4 bands): from 10 s (78 irreducible k-points) to 11 s (357 irreducible k-points) on 4 vCPUs (Intel Xeon), summing to 31 s.", "Together these used 17 vCPU-minutes."]}}